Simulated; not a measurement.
{"formula": "GeO2", "space_group": "C2/m", "property": "orbital make-up of the electronic states", "method": {"name": "r²SCAN, with Löwdin's projections of the states", "program": "our DFT code", "known_error": "In our tests on 61 crystals, our DFT code and VASP agreed within 0.05 eV on a centre and 1 point on a share nine times in ten, but another choice of orbitals often changes a share by 10 to 60% of itself, and typically moves a centre by 0.1 eV, or by 0.3 for an early metal's d and 0.7 for a metal's p."}, "notes": ["Our DFT code projects the states on free atoms' orbitals, made orthogonal by Löwdin's method, and our own script averages over energy, so counts and shares are approximate.", "A shell's centre is the mean energy of the middle 80% of its filled states, over all its element's atoms, and its marks are the means around their 10% and 90% points. Its count includes its share of the bonds, so a formally empty shell has one too.", "What a shell has below the lowest energy that is counted, as in the 2s bands of N, O and F, is left out, so its count can be short.", "Energies are from the valence-band top, and states are counted down to −12 eV, or −17 for Ge 4s. A shell may have gaps between its marks, so its centre is a mean and needn't be a level. Weight in a distant band can pull a mark far out, and the centre too.", "The shares of the highest filled and the lowest empty state are means over any states that are degenerate with them. Those within 0.3 eV can differ, since a flatter band nearby can outweigh that state.", "The rest of the states lies in shells that aren't named, such as most elements' outer s, or in no orbital, as between the atoms.", "The remaining notes are on the crystal's structure and ground state.", "The gap in r²SCAN is typically 20 to 30% too narrow, by our tests."], "structure": {"cell": {"a": 13.656, "b": 2.869, "c": 4.493, "beta": 92.53}, "sites": [["Ge", "2a", 0, 0, 0], ["Ge", "4i", 0.3416, 0, 0.4743], ["O", "4i", 0.0974, 0, 0.3151], ["O", "4i", 0.2265, 0, 0.7136], ["O", "4i", 0.4368, 0, 0.1829]], "relaxed_in": "r²SCAN", "starting_structure": "a calculated one from the Open Quantum Materials Database"}, "values": {"filled_shells": {"Ge 4s": {"electrons_per_atom": 0.6, "centre_eV": -8.07, "lower_mark_eV": -9.4, "upper_mark_eV": -5.1}, "Ge 4p": {"electrons_per_atom": 0.9, "centre_eV": -4.88, "lower_mark_eV": -6.9, "upper_mark_eV": -2.7}, "O 2p": {"electrons_per_atom": 5.0, "centre_eV": -3.04, "lower_mark_eV": -7.1, "upper_mark_eV": -0.8}}, "shares_within_0.3_eV_of_the_valence_band_top_percent": {"O 2p": 98, "the rest": 2}, "shares_within_0.3_eV_of_the_conduction_band_bottom_percent": {"Ge 4s": 57, "O 2p": 12, "Ge 4p": 2, "the rest": 30}, "shares_of_the_highest_filled_state_percent": {"O 2p": 97, "the rest": 2}, "shares_of_the_lowest_empty_state_percent": {"Ge 4s": 59, "O 2p": 9, "Ge 4p": 1, "the rest": 31}}, "ground_state": {"method": "r²SCAN", "program": "our DFT code", "energy_above_hull_meV_per_atom": 46, "magnetic_order": "none"}, "notes_on_the_results": {"notes": ["The remaining notes are on the crystal's structure and ground state.", "The crystal lies 46 meV per atom above another structure of this formula, one from the Materials Project in space group P4_2/mnm."]}, "run_times": {"this_property": ["Our DFT code, r²SCAN single point with density of states (9 atoms, 486 k-points, 5,200-point k-mesh for the density of states): 31 s on 16 vCPUs (AMD EPYC)."]}}